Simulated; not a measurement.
{"formula": "Cr3GaN", "space_group": "P-4m2", "property": "vacancy", "of": {"defect": "N vacancy", "charge": 0}, "method": {"name": "r²SCAN supercell, relaxed in a fixed cell", "program": "dft", "known_error": "In 25 pure metals the vacancy's energy was 0.3 eV from the measured one on average and up to 1.1 eV off; no alloy or metallic compound was checked, and of magnetic compounds only two oxides, whose O vacancies were 0.3 and 0.9 eV too high."}, "notes": ["It is in an antiferromagnetic supercell of 80 atoms that repeats every 11.2 Å.", "In the compound the chemical potential of N is at most its element's, and wherever it is lower, the vacancy costs less by as much.", "The remaining notes are on the crystal's structure and ground state.", "A non-collinear magnetic order, of which none was calculated, may be lower.", "r²SCAN can give a metal moments that are too large, or that the real one lacks, and can choose the wrong order."], "caution": "Some of these results are doubtful; see the notes after them.", "values": {"formation_energy_with_its_atom_put_in_its_element_eV": 2.36, "the_same_with_no_atom_moved_eV": 2.61, "element_as": "N₂ molecules", "change_of_net_moment_muB": 0.0}, "structure": {"cell": {"a": 3.977, "c": 3.963}, "sites": [["Cr", "1a", 0, 0, 0], ["Cr", "2g", 0, 0.5, 0.4449], ["Ga", "1b", 0.5, 0.5, 0], ["N", "1d", 0, 0, 0.5]], "relaxed_in": "r²SCAN", "starting_structure": "a calculated one from the Materials Project"}, "ground_state": {"method": "r²SCAN", "program": "dft", "energy_above_hull_meV_per_atom": 45, "magnetic_order": "antiferromagnetic"}, "notes_on_the_results": {"notes": ["Relaxing moves the nearest atoms: 6 Cr by 0.06 Å inwards.", "A learned potential (PET-OMat) finds the crystal itself ready to distort, which may be its own error, so DFT started from the undistorted crystal. Other minima weren't looked for, and one may be lower.", "The remaining notes are on the crystal's structure and ground state.", "The crystal's relaxation began in space group Pm-3m with 5 atoms in the primitive cell, and didn't keep that symmetry."]}, "run_times": {"this_property": ["The learned potential PET-OMat, relaxations of a supercell with a vacancy (79 atoms, 1 defect position): 53 s on 16 vCPUs (Intel Xeon).", "r²SCAN relaxation in a fixed cell, 2 runs (16 k-points, spin-polarised): 79 s (80 atoms, 6 steps) and 92 s (79 atoms, 7 steps) on 16 vCPUs (AMD EPYC).", "r²SCAN single point, 2 runs (10 atoms, spin-polarised): 13 s (128 k-points) and 36 s (1,000 k-points) on 4 vCPUs (Intel Xeon 6975P-C).", "r²SCAN single point, 2 runs (79 atoms, spin-polarised): 5 s (16 k-points) and 11 s (5×5×5 k-mesh) on one H100 GPU.", "Together these used 63 vCPU-minutes and 16 s of an H100.", "Its runs, timed or not, include those on the perfect crystal, but not any shared ones behind its element's energy."]}}